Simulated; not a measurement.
{"formula": "Zn2GeSiN4", "space_group": "I-42m", "property": "refractive index and optical absorption", "method": {"name": "r²SCAN by independent particles, moved to HSE06's gap, without excitons, local fields, phonons or spin–orbit coupling", "program": "dft", "known_error": "In our tests on 54 crystals with direct gaps over 1.2 eV, it missed the refractive index measured below the gap by 3% on average, while Abbe numbers were about a quarter too high, and absorption near the edge was often only half the measured."}, "notes": ["The onsets share the error of HSE06's gap. In our tests on 150 semiconductors to which it gave 1 to 4 eV, HSE06 missed the measured gap by 0.3 eV on average, and was up to about 1 eV too narrow in ionic ones.", "The remaining notes are on the crystal's structure and ground state.", "The gap in r²SCAN is typically 20 to 30% too narrow, by our tests."], "caution": "The crystal's structure or ground state is in some doubt; see the notes after the results.", "structure": {"cell": {"a": 4.309, "c": 9.227}, "sites": [["Zn", "4d", 0, 0.5, 0.25], ["Ge", "2a", 0, 0, 0], ["Si", "2b", 0, 0, 0.5], ["N", "8i", 0.2383, 0.2383, 0.3919]], "relaxed_in": "r²SCAN", "starting_structure": "a calculated one from the Alexandria database"}, "values": {"refractive_index_at_long_wavelengths": 2.19, "electronic_permittivity": 4.78, "refractive_index_at_589_nm": 2.24, "birefringence_at_long_wavelengths": 0.01, "birefringence_at_589_nm": 0.003, "abbe_number": 28, "onset_of_direct_absorption_at_1_per_μm_eV": 3.31, "onset_above_band_gap_eV": 0.09, "onset_of_direct_absorption_at_10_per_μm_eV": 4.92, "direct_absorption_at_589_nm_per_μm": 0, "efficiency_of_an_ideal_solar_cell_0.5_μm_thick_by_direct_absorption_percent": 2.0}, "ground_state": {"method": "r²SCAN", "program": "dft", "energy_above_hull_meV_per_atom": 73, "magnetic_order": "none"}, "notes_on_the_results": {"notes": ["Every transition is moved up by 1.00 eV, which makes the least direct gap 3.29 eV, as in HSE06. The band gap in HSE06 is 3.22 eV, and without phonons nothing is absorbed between the two.", "The transition across r²SCAN's least direct gap, at Γ, is allowed: its Kane energy 2|p|²/m is 4.28 eV, as a mean over polarisations (6.4 across c and 0.00 along c). That is summed over the 2 transitions within about 0.03 eV of the lowest.", "Some polarisation reaches 1 per μm at 3.30 eV, and at 3.98 eV all of them do, a spread of 0.68 eV. By axis, it is first reached at 3.30 eV across c and 3.98 eV along c.", "Up to 10 eV, the mean ε₂, smoothed by 0.1 eV, has a peak of 8.3 at 8.5 eV.", "The remaining notes are on the crystal's structure and ground state.", "Another structure of this formula, one from the Materials Project in space group P2_1, lies 67 meV per atom below the crystal."]}, "run_times": {"this_property": ["HSE06 single point with band energies (8 atoms, 147 k-points, bands at 2 k-points): 11 s on 16 vCPUs (AMD EPYC).", "r²SCAN single point with independent-particle optics (8 atoms, 200 k-points, 100-point k-mesh for the optics, 52 bands, k·p interpolation between the k-points): 19 s on 4 vCPUs (AMD EPYC).", "r²SCAN single point with independent-particle optics (8 atoms, 200 k-points, 1 k-point for the optics, 12 empty bands): 9 s on 4 vCPUs (AMD EPYC).", "Together these used 4.8 vCPU-minutes."]}}